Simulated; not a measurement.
{"formula": "Ca2Mg3Ni2", "space_group": "C2/m", "property": "electric field gradients and quadrupole couplings", "method": {"name": "r²SCAN", "program": "our DFT code", "known_error": "In our tests on 74 crystals, 83 quadrupole couplings of various elements lay typically 10% from the measured ones, and within 25% four times in five, though small ones can be far off."}, "notes": ["The gradients are for atoms at rest. Vzz is the tensor's principal value of largest size. A coupling is the size of eQVzz/h, for the isotope's tabulated quadrupole moment Q (Stone, IAEA, INDC(NDS)-0833, 2021). A site's number counts its element's sites in the structure's order.", "The gradient at Ni is less sure than the known error says. In our repeats of gradients over 0.3 × 10²¹ V/m² that passed our other checks, our DFT code's and VASP's sizes differed by over a quarter at 17 of 48 sites of Ni and 12 of 44 of Ir, against 4% of all others."], "caution": "Some of these results are doubtful; see the notes after them.", "values": {"sites": {"Ca": {"Vzz_1e21_V_per_m2": -1.91, "asymmetry": 0.49, "isotope": "43Ca", "quadrupole_coupling_size_MHz": 1.88, "highest_NQR_line_MHz": 0.394}, "Mg1": {"Vzz_1e21_V_per_m2": 2.13, "asymmetry": 0.14, "Vzz_axis": "at 88° to its shortest bond (to Ni)", "isotope": "25Mg", "quadrupole_coupling_size_MHz": 10.2, "highest_NQR_line_MHz": 3.06}, "Mg2": {"Vzz_1e21_V_per_m2": -1.06, "asymmetry": 0.92, "Vzz_axis": "towards a neighbouring Mg", "isotope": "25Mg", "quadrupole_coupling_size_MHz": 5.09, "highest_NQR_line_MHz": 1.37}, "Ni": {"Vzz_1e21_V_per_m2": -2.46, "asymmetry": 0.47, "isotope": "61Ni", "quadrupole_coupling_size_MHz": 9.63, "highest_NQR_line_MHz": 4.99}}}, "structure": {"cell": {"a": 10.425, "b": 4.165, "c": 7.586, "beta": 114.38}, "sites": [["Ca", "4i", 0.355, 0, 0.2105], ["Mg", "2a", 0, 0, 0], ["Mg", "4i", 0.1411, 0, 0.4366], ["Ni", "4i", 0.3647, 0, 0.7984]], "relaxed_in": "r²SCAN", "starting_structure": "a calculated one from the Alexandria database"}, "ground_state": {"method": "r²SCAN", "program": "our DFT code", "energy_above_hull_meV_per_atom": 55, "magnetic_order": "none"}, "notes_on_the_results": {"notes": ["At Ca and Ni, a coarser mesh of k-points may change the gradient by up to a quarter, or by 0.04 × 10²¹ V/m² where it is small.", "Where the asymmetry is near 1, Vzz's sign and axis say little."]}, "run_times": {"this_property": ["Our DFT code, r²SCAN single point with electric field gradients, 2 runs (7 atoms): 14 s (1,323 k-points) and 28 s (2,800 k-points) on 16 vCPUs (AMD EPYC)."]}}